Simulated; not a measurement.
{"formula": "Sc4MgAgGa2", "space_group": "R-3m", "property": "electric field gradients and quadrupole couplings", "method": {"name": "r²SCAN", "program": "dft", "known_error": "In our tests on 74 crystals, 83 quadrupole couplings of various elements lay typically 10% from the measured ones, and within 25% four times in five, though small ones can be far off."}, "notes": ["The gradients are for atoms at rest. Vzz is the tensor's principal value of largest size. A coupling is the size of eQVzz/h, for the isotope's tabulated quadrupole moment Q (Stone, IAEA, INDC(NDS)-0833, 2021). A site's number counts its element's sites in the structure's order."], "caution": "Some of these results are doubtful; see the notes after them.", "structure": {"cell": {"a": 4.816, "c": 23.671}, "sites": [["Sc", "6c", 0, 0, 0.1288], ["Sc", "6c", 0, 0, 0.3795], ["Mg", "3a", 0, 0, 0], ["Ag", "3b", 0, 0, 0.5], ["Ga", "6c", 0, 0, 0.2552]], "relaxed_in": "r²SCAN", "starting_structure": "a calculated one from the Alexandria database"}, "values": {"sites": {"Sc1": {"Vzz_1e21_V_per_m2": 0.65, "asymmetry": 0.0, "isotope": "45Sc", "quadrupole_coupling_size_MHz": 3.48, "highest_NQR_line_MHz": 0.746}, "Sc2": {"Vzz_1e21_V_per_m2": -0.86, "asymmetry": 0.0, "isotope": "45Sc", "quadrupole_coupling_size_MHz": 4.57, "highest_NQR_line_MHz": 0.979}, "Mg": {"Vzz_1e21_V_per_m2": -0.38, "asymmetry": 0.0, "isotope": "25Mg", "quadrupole_coupling_size_MHz": 1.81, "highest_NQR_line_MHz": 0.544}, "Ag": {"Vzz_1e21_V_per_m2": 2.63, "asymmetry": 0.0}, "Ga": {"Vzz_1e21_V_per_m2": 0.03}}}, "ground_state": {"method": "r²SCAN", "program": "dft", "energy_above_hull_meV_per_atom": 34, "magnetic_order": "none"}, "notes_on_the_results": {"notes": ["By Löwdin's projections, Ga's p orbital along the axis of Vzz holds 1.05 electrons, and the two across it 1.05 each on average. These counts move charge from anions to cations, so they compare only between sites with like neighbours, and to about 0.03 electron. In our tests an imbalance of under 0.2 electron followed the gradient poorly.", "At Sc1, Sc2, Mg and Ag, a coarser mesh of k-points may change the gradient by up to a quarter, or by 0.04 × 10²¹ V/m² where it is small.", "At Ga the asymmetry comes out as 0.00, with Vzz along c (towards a neighbouring Sc), and 69Ga's coupling and highest NQR line as 0.126 and 0.063 MHz. Only Vzz is given as a value, and it shows only that the gradient is near zero, since in a metal so small a one may be mostly the k-mesh's noise."]}, "run_times": {"this_property": ["r²SCAN single point with electric field gradients, 2 runs (8 atoms): 8 s (1,323 k-points) and 16 s (2,916 k-points) on 16 vCPUs (AMD EPYC).", "r²SCAN single point (8 atoms, 500 k-points): 20 s on 4 vCPUs (AMD EPYC).", "Together these used 7.7 vCPU-minutes."]}}